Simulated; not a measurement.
{"formula": "Cr2TaS6", "space_group": "C2/m", "property": "plasma frequency and Fermi velocity", "method": {"name": "r²SCAN+rVV10", "program": "The DFT code and BoltzTraP2 26.3.1", "known_error": "In our tests on 28 metals, its plasma frequencies missed the measured ones by 13% in the median and were mostly too high, most of all in the magnets Fe and FeSn, at 1.7 and 2.6 times the measured."}, "notes": ["BoltzTraP2 interpolated the bands from 481 irreducible k-points. The sums over the Fermi surface are at 300 K, without spin–orbit coupling. The plasma frequency is Drude's, unscreened. All electrons are taken to have one mean free path λ, which isn't calculated. Correlations that make electrons heavier are left out.", "These are the figures of the magnetic order that is given, and can change much with that order.", "The remaining notes are on the crystal's structure and ground state.", "Without a U, r²SCAN+rVV10 can turn an insulating sulfide or selenide with moments into a metal, as r²SCAN did GaV₄S₈ in our tests, though most such metals had no gap in HSE06 either.", "r²SCAN+rVV10 can give a metal moments that are too large, or that the real one lacks, and can choose the wrong order."], "caution": "The crystal's structure or ground state is in some doubt; see the notes after the results.", "values": {"plasma_frequency_eV": 1.61, "rms_fermi_velocity_1e5_m_per_s": 2.52, "resistivity_times_mean_free_path_1e-16_ohm_m2": 50.1, "lowest_plasma_frequency_eV": 0.46, "highest_plasma_frequency_eV": 2.55, "resistivity_times_mean_free_path_along_best_axis_1e-16_ohm_m2": 20.7, "resistivity_times_mean_free_path_along_worst_axis_1e-16_ohm_m2": 411}, "structure": {"cell": {"a": 15.194, "b": 3.398, "c": 7.056, "beta": 109.12}, "sites": [["Cr", "4i", 0.3298, 0, 0.6565], ["Ta", "2a", 0, 0, 0], ["S", "4i", 0.1682, 0, 0.1008], ["S", "4i", 0.1689, 0, 0.5736], ["S", "4i", 0.4982, 0, 0.7496]], "relaxed_in": "r²SCAN+rVV10", "starting_structure": "a calculated one from the Alexandria database"}, "ground_state": {"method": "r²SCAN+rVV10", "program": "dft", "energy_above_hull_meV_per_atom": 64, "magnetic_order": "antiferromagnetic"}, "notes_on_the_results": {"notes": ["The plasma frequency is 2.55 eV along b, 1.03 at 22° from [101] and 0.46 at 20° from [10−1], with a root mean square of 1.61. On their own k-mesh, these sums have 0.30 states per eV and atom at the Fermi level.", "The resistivity times λ is 20.7 × 10⁻¹⁶ Ω m² along b, 111 at 22° from [101] and 411 at 19° from [10−1], with a harmonic mean of 50.1.", "The remaining notes are on the crystal's structure and ground state.", "Against the structure on which the magnetic orders were first compared, the lowest one's relaxation strains the crystal by up to 2.6% and shifts atoms by up to 0.10 Å."]}, "run_times": {"this_property": ["r²SCAN+rVV10 single point with band energies, 5 runs (18 atoms, 320 k-points, spin-polarised): from 38 s (bands at 64 k-points) to 78 s (bands at 481 k-points) on 16 vCPUs (AMD EPYC), summing to 5.2 min.", "BoltzTraP2, band interpolation and Boltzmann transport, 3 runs (18 atoms, 16 bands): from 3 s (180 irreducible k-points) to 4 s (481 irreducible k-points) on 4 vCPUs (Intel Xeon), summing to 11 s.", "Together these used 84 vCPU-minutes."]}}